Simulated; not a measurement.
{"formula": "C3H6N6O", "space_group": "P2_1/c", "property": "spin–orbit splittings at the band edges", "method": {"name": "r²SCAN with spin–orbit coupling", "program": "dft", "known_error": "In our tests on 11 semiconductors with no atom heavier than tellurium, r²SCAN's split-off energies were typically 5% under the measured ones (in Carrier and Wei, arXiv:cond-mat/0403409), while its gaps are usually too narrow, and its spin splittings have had only one test against measurement (Sakano et al., arXiv:1205.3005)."}, "notes": ["The bands, and so the gap, were made self-consistent with spin–orbit coupling, with no atom moved.", "The crystal has an inversion, which with time reversal keeps every level twofold, so no band's spins are split.", "Coordinates of k are in the reciprocal axes of the conventional cell.", "The remaining notes are on the crystal's structure and ground state.", "In a crystal of molecules, the gap in r²SCAN+rVV10 was typically 35 to 45% narrower than by G₀W₀ in our tests."], "values": {"r²SCAN_gap_without_the_coupling_eV": 3.01, "r²SCAN_gap_with_the_coupling_eV": 3.01, "valence_top_at": "near k = (0, 0.17, 0)", "conduction_bottom_at": "near k = (0, 0.17, 0)", "valence_spin_splitting_meV": 0, "valence_spin_splitting_coefficient_α_eV_Å": 0, "conduction_spin_splitting_meV": 0, "conduction_spin_splitting_coefficient_α_eV_Å": 0}, "structure": {"cell": {"a": 13.531, "b": 5.485, "c": 8.243, "beta": 105.23}, "sites": [["C", "4e", 0.0816, 0.1377, 0.3253], ["C", "4e", 0.2536, 0.061, 0.2994], ["C", "4e", 0.398, 0.7374, 0.9313], ["H", "4e", 0.0507, 0.1443, 0.1893], ["H", "4e", 0.0277, 0.0532, 0.385], ["H", "4e", 0.1005, 0.1792, 0.8752], ["H", "4e", 0.3522, 0.5978, 0.4037], ["H", "4e", 0.4084, 0.6857, 0.0621], ["H", "4e", 0.4716, 0.7634, 0.9035], ["O", "4e", 0.1167, 0.739, 0.5198], ["N", "4e", 0.1745, 0.5093, 0.8649], ["N", "4e", 0.189, 0.7069, 0.9643], ["N", "4e", 0.246, 0.25, 0.1973], ["N", "4e", 0.3374, 0.2372, 0.6606], ["N", "4e", 0.3468, 0.5403, 0.8243], ["N", "4e", 0.3982, 0.0929, 0.2356]], "relaxed_in": "r²SCAN+rVV10", "starting_structure": "a measured one from the Crystallography Open Database"}, "ground_state": {"method": "r²SCAN+rVV10", "program": "dft", "energy_above_hull_meV_per_atom": 424, "magnetic_order": "none"}, "notes_on_the_results": {"notes": ["Without the coupling, neither edge is a threefold level that lies clear of the other bands, so no split-off energy is given.", "The remaining notes are on the crystal's structure and ground state.", "Its volume ends 10% smaller than in the measured structure from which it began. The calculation leaves out thermal and zero-point expansion."]}, "run_times": {"this_property": ["r²SCAN single point, 2 runs (64 atoms): 8 s (18 k-points) and 8 s (72 k-points) on 16 vCPUs.", "r²SCAN single point with band energies, 2 runs (64 atoms, 18 k-points): 31 s (bands at 61 k-points) and 33 s (bands at 20 k-points) on 16 vCPUs (Intel Xeon).", "r²SCAN+SOC single point with band energies (64 atoms, 18 k-points, with a search for the band edges over many further k-points): 29 s on 16 vCPUs (Intel Xeon).", "Together these used 29 vCPU-minutes."]}}